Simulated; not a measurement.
{"formula": "CaTi4Se8", "space_group": "R-3m", "property": "magnetic moments under pressure", "method": {"name": "r²SCAN, from cells of slightly less and more volume with the shape and atoms relaxed, at 0 K", "program": "dft", "known_error": "In our tests of r²SCAN on three strongly magnetic metals, the net moment's fall with pressure was within 12% of the measured one in two of them, but three times too small in YFe₂, and in 29 crystals whose d ln m/d ln V was 1 or more, another meta-GGA found no magnetic order in half, and typically differed by a factor of two in the rest."}, "notes": ["The remaining notes are on the crystal's structure and ground state.", "Without a U, r²SCAN can turn an insulating sulfide or selenide with moments into a metal, as r²SCAN did GaV₄S₈ in our tests, though most such metals had no gap in HSE06 either."], "caution": "Some of these results are doubtful; see the notes after them.", "structure": {"cell": {"a": 7.239, "c": 20.913}, "sites": [["Ca", "3a", 0, 0, 0], ["Ti", "3b", 0, 0, 0.5], ["Ti", "9d", 0.5, 0, 0.5], ["Se", "6c", 0, 0, 0.238], ["Se", "18h", 0.1644, 0.8356, 0.5727]], "relaxed_in": "r²SCAN", "starting_structure": "a calculated one from the Alexandria database"}, "values": {"log_moment_slope_with_log_volume": null, "hydrostatic_bulk_modulus_GPa": 35.4}, "ground_state": {"method": "r²SCAN", "program": "dft", "energy_above_hull_meV_per_atom": 11, "magnetic_order": "antiferromagnetic", "kind_of_order_is_decided_in_this_method": false}, "notes_on_the_results": {"notes": ["With 2% less and more volume (steps of 0.02 in ln V), and the shape and atoms relaxed, in the same magnetic order, the pressure changes by +0.74 and −0.68 GPa, which is a bulk modulus of 35.4 GPa. Each 1% of volume changes a by 0.18% and c by 0.64%.", "The integral of the spin density's size, which is 0.20 μB per atom, changes by −2.33% when squeezed and by +1.35% when stretched. Those make no single slope, as where the spin state changes. The squeezed side alone gives a d ln m/d ln V of 1.17 and the stretched side 0.67, and neither counts as a result.", "The remaining notes are on the crystal's structure and ground state.", "The magnetic order is undecided, since the lowest states are too close to rank with confidence. DFT often gives a metal weak moments that the real one lacks, so this one's may not be real."]}, "run_times": {"this_property": ["r²SCAN relaxation in a fixed cell, 5 runs (26 atoms, 196 k-points, spin-polarised): from 43 s (2 steps) to 2.6 min (4 steps) on 16 vCPUs, summing to 6.8 min."]}}